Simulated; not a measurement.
{"formula": "La2AgAlS5", "space_group": "Cmc2_1", "property": "large polarons", "method": {"name": "r²SCAN, by Fröhlich's model and Feynman's solution of it, from the band masses, the Born charges and the vibrations at Γ", "program": "dft", "known_error": "In our tests on six simple semiconductors and halides, the electrons' coupling lay within 20% of the value that follows from measurements in five (listed by Devreese, arXiv:cond-mat/0004497) and was half of it in CuCl (whose measured phonon we took from memory), and holes, edges of d or f bands and compounds of Pb, Bi or Po weren't tested."}, "notes": ["Masses are in electron masses, at the polar phonons' energy from each band edge, and α is the Fröhlich coupling. The model leaves out short-range forces, which can trap a carrier whatever its α.", "Here k is in the reciprocal vectors of the cell that is given.", "The remaining notes are on the crystal's structure and ground state.", "r²SCAN puts Cu's and Ag's filled d levels too high, so such a compound's gap is typically 0.6 to 1.1 eV too narrow, and can close."], "values": {"electron_frohlich_coupling": 2.24, "electron_polaron_binding_meV": 72, "electron_polaron_mass_m_e": 1.8, "hole_frohlich_coupling": 2.41, "hole_polaron_binding_meV": 79, "hole_polaron_mass_m_e": 2.6, "mean_longitudinal_polar_phonon_meV": 32}, "structure": {"cell": {"a": 3.964, "b": 17.473, "c": 11.483}, "sites": [["Ag", "4a", 0, 0.2247, 0], ["La", "4a", 0, 0.1217, 0.3403], ["La", "4a", 0, 0.1279, 0.7221], ["Al", "4a", 0, 0.4332, 0.5742], ["S", "4a", 0, 0.0417, 0.9756], ["S", "4a", 0, 0.293, 0.3481], ["S", "4a", 0, 0.3189, 0.6644], ["S", "4a", 0, 0.3673, 0.0259], ["S", "4a", 0, 0.4975, 0.7458]], "relaxed_in": "r²SCAN", "starting_structure": "a calculated one from the Alexandria database"}, "ground_state": {"method": "r²SCAN", "program": "dft", "energy_above_hull_meV_per_atom": 48, "magnetic_order": "none"}, "notes_on_the_results": {"notes": ["ε∞ is 6.97 and ε₀ is 18.7, and 1/ε∞ − 1/ε₀, as a mean over directions, is 0.0900. The longitudinal polar modes that screen most lie between 15 and 52 meV. One mean stands for them only roughly.", "Electrons, at Γ: the conductivity mass is 0.99, and α uses ⟨√m⟩² = 1.3. Summed over the polar modes, α is 2.24, and with a mean phonon of 31 meV the length √(ħ/2mω) is 9.6 Å. The polaron is bound by 71.9 meV, and its mass is 1.8. With the band's anisotropy, the coupling adds to the polaron's mass, to first order, as α = 3.02 would in a round band. By direction and band, the masses run from about 0.51 to 8.2 or more, so one mass stands for them only roughly.", "Holes, at a point near k = (0, 1, 0.42): the conductivity mass is 1.4, and α uses ⟨√m⟩² = 1.6, over 2 bands. Summed over the polar modes, α is 2.41, and with a mean phonon of 32 meV the length √(ħ/2mω) is 8.7 Å. The polaron is bound by 79.3 meV, and its mass is 2.6. With the band's anisotropy, the coupling adds to the polaron's mass, to first order, as α = 3.03 would in a round band. The bands' mixing, which is left out, would make the polaron heavier. By direction and band, the masses run from about 0.60 to 4.6 or more, so one mass stands for them only roughly.", "Each band within 0.12 eV of an edge is calculated out to 0.4 Å⁻¹ from it, and interpolated smoothly between the calculated directions. The conductivity mass is from the carriers' mean squared speed in those bands, by Boltzmann's weights. Their kT is set to two fifths of the phonons' energy, so that a parabolic band's current would be carried at that energy.", "For the coupling and the range of masses, a band is taken as a parabola in each direction, which understates α and the polaron's mass where it flattens further out. Where it doesn't reach the phonons' energy, the parabola is fitted where it comes nearest to that, and is rough. In the coupling, a split-off band counts by its Boltzmann factor at 300 K, or is left out if it's over 0.04 eV away and flat in some direction. A polaron's mass is the conductivity mass times the factor that Feynman's whole solution gives for the ellipsoid that best fits its band."]}, "run_times": {"this_property": ["r²SCAN DFPT Γ-point phonons, permittivity and Born charges with their ground state (18 atoms, 40 k-points, further k-points of its own for the field's response): 72 s on 16 vCPUs (AMD EPYC).", "r²SCAN single point with band energies, 2 runs (18 atoms, 24 k-points): 26 s (bands at 106 k-points) and 38 s (bands at 56 k-points) on 16 vCPUs.", "r²SCAN single point with band energies, 2 runs (18 atoms, 24 k-points): 18 s (bands at 1 k-point) and 26 s (bands at 6 k-points) on 4 vCPUs (Intel Xeon).", "r²SCAN single point with band energies (18 atoms, 24 k-points, bands at 169 k-points): 99 s on 4 vCPUs (Intel Xeon).", "Together these used 46 vCPU-minutes."]}}